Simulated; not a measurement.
{"fragment": "Mo(CH3C(CH2)(CH3)N)", "formula": "MoC4H8N", "face": "Mo(110)", "about": "Part of a network of reactions for the thermal atomic layer deposition of Mo on itself. The slab was cut from the crystal at rev-vdW-DF2's lattice (a = 3.149 Å), and is 6.7 Å thick, with its lowest 50% of atoms held. In rev-vdW-DF2's tests of this slab with Cl, CO and an adatom, a finer k-mesh than the energies' moved an energy of adsorption by up to 0.03 eV (1.5%), a wider cell (where the site was the same) by 0.02 eV (0.8%), and more held layers by 0.02 eV (0.9%), where the percentages are of those energies' mean size. ", "method": "Plane-wave PAW DFT. rev-vdW-DF2 made the structures and vibrations, from starts that learned potentials proposed, and r²SCAN+rVV10, optB88-vdW and RPBE are single points on those structures. optB88-vdW is close kin to rev-vdW-DF2, so their agreement shows little, and RPBE has no dispersion, so it binds large fragments too weakly. A star marks what is adsorbed. Each fragment is alone in its cell on a clean face, where a film that grows is crowded and rough. Energies are electronic, with no zero-point energy unless they say so. The slab is Mo64, with its lowest 32 atoms held, in a cell of 1.12 nm² by 25 Å, with a dipole correction. Its k-mesh is 2×2 shifted for structures and 3×3 for energies, which are extrapolated from a Gaussian smearing of 0.2 eV. Each energy had a search for lower electronic states. rev-vdW-DF2's also tested for a magnet, and the other methods have spin only where it found one. Free molecules and solids were relaxed in rev-vdW-DF2 too, in cells and meshes of their own, and each method has one cutoff for them and the slab. Atoms count as bonded within 1.22 times the sum of their covalent radii plus 0.1 Å, and hollows of different stacking aren't told apart. Wavenumbers are with the slab held still, so by the reduced mass the stretch of a bond to one of its atoms is too low, by up to about half where that atom is much the lighter.", "search": "The learned potential PET-MAD relaxed 64 starts, which were made by docking it at random sites. It then tried 32 changes to the lowest. Another learned potential relaxed 96 more starts. DFT relaxed 5 of the proposed structures.", "known_errors": ["Against 9 binding energies of H, O and small molecules on Ru, Rh and Ir, derived from measurements, the mean absolute error was 0.33 eV (29% of the mean size) in rev-vdW-DF2, 0.49 (43%) in r²SCAN+rVV10, 0.33 (29%) in optB88-vdW and 0.29 (25%) in RPBE. In rev-vdW-DF2, all of them were too strong. RPBE's error is mostly that of NH₃ and two alkanes, which it binds too weakly or not at all. In rev-vdW-DF2, 7 differences between them of over 0.2 eV (0.61 on average) were 25% off, and 100% had the right sign. So rev-vdW-DF2 missed our pass mark (0.2 eV and 25%, with differences under 50% off and 85% right in sign). Trends between faces are barely tested. No measured case had a halogen, a precursor or a large ligand, or was on Mo or a compound.", "In all 26 whole reactions that were checked against tabulated enthalpies (of metal halides, carbonyls and RuO₄), all four methods put the way from the gaseous precursor to the film too far uphill, by a mean 1.6 to 1.9 eV a molecule (47% to 57% of the mean size). Their spread doesn't show this error, and how it's shared among the steps is unknown.", "A random 75 early fragments were searched again, about three times as hard and from another seed. In rev-vdW-DF2 that found a state over 0.1 eV lower (3% of a mean formation energy) in 6 of them, by at most 0.8 eV. The larger ones among them had had about 50 to 65 starts on PET-MAD, where later ones have 112."], "first_starts_that_became_something_else_on_PET-MAD": {"Mo(cyclo[C(CH3)2CH2N])*": 5, "Mo(CH3C(CH)(CH3)N)* + H*": 3}, "formation_energy_eV": {"reaction": "Mo(solid) + 4 CH4(g) + NH3(g) → Mo(CH3C(CH2)(CH3)N)* + 5.5 H2(g)", "rev-vdW-DF2": 2.41, "r²SCAN+rVV10": 2.7, "optB88-vdW": 2.34, "RPBE": 4.37, "range": "2.03 eV, 69% of their mean size (0.36 eV without RPBE)", "signs": "agree"}, "in_rev-vdW-DF2": {"bonded": "Mo to 4 Mo; C to 2 Mo; H to 1 Mo; N to 3 Mo", "bonds_to_the_slab_Å": {"Mo1–Mo(s)": [2.4, 2.46, 2.77, 2.94], "C2–Mo(s)": [2.28, 2.43], "H4–Mo(s)": [2.08], "N14–Mo(s)": [2.12, 2.17, 2.34]}, "own_bonds_Å": {"C2–H4": 1.14, "C2–C5": 1.56, "C5–C6": 1.53, "C5–C10": 1.53, "Mo1–N14": 2.13, "C5–N14": 1.5}, "bader_charge_e": -1.14, "bader_charges_e": {"Mo1": 0.23, "C2": -0.41, "C5": 0.32, "C6": 0.01, "C10": 0.01, "N14": -1.23}, "work_function_eV": {"clean": 4.84, "with_it": 3.98}, "d_band_centre_of_the_bonded_atoms_when_clean_eV": -0.21, "largest_move_of_a_slab_atom_Å": 0.13, "wavenumbers_cm-1": "75 90 114 146 160 196 220 233 241 280 357 390 417 493 524 543 600 756 840 897 923 963 998 1076 1145 1159 1191 1335 1354 1357 1409 1415 1427 1434 2531 2888 2914 2924 2964 2978 3002 3007", "poses_and_their_eV_above_it_on_the_structures_mesh": [["Mo to 4 Mo; C to 2 Mo; H to 1 Mo; N to 3 Mo", 0.0], ["Mo to 4 Mo; C to 1 Mo; N to 3 Mo", 0.08], ["Mo to 4 Mo; C to 2 Mo; H to 1 Mo; N to 2 Mo", 0.31], ["Mo to 4 Mo; C to 3 Mo; H to 1 Mo; N to 3 Mo", 0.56]], "structure_Å": "Mo1 0.00 0.00 1.85; C2 4.45 0.14 1.98; H3 5.23 0.69 2.53; H4 4.77 -0.95 2.11; C5 3.05 0.29 2.66; C6 2.75 -0.86 3.62; H7 1.73 -0.76 4.06; H8 3.47 -0.87 4.45; H9 2.80 -1.83 3.09; C10 2.94 1.63 3.40; H11 3.21 2.47 2.75; H12 3.61 1.63 4.28; H13 1.91 1.79 3.75; N14 2.09 0.24 1.51; Mo(s) -0.81 -1.32 0.02; Mo(s) -1.72 1.28 0.08; Mo(s) 1.94 -1.35 0.10; Mo(s) 0.96 1.36 0.04; Mo(s) 4.75 -1.33 0.07; Mo(s) 3.69 1.19 0.10"}, "run_times": ["a search for a fragment's poses with the learned potential PET-MAD (78 atoms): 287 s on 16 vCPUs (AMD EPYC).", "relaxations with a learned potential, and not DFT (78 atoms): 32 s on one shared H100.", "rev-vdW-DF2 relaxation of a slab, 6 runs (64 to 78 atoms): 29 to 166 s each on 16 vCPUs (AMD EPYC).", "rev-vdW-DF2 single point on a slab, with a search for lower electronic states, 4 runs (64 to 78 atoms): 20 to 281 s each on 16 vCPUs (AMD EPYC).", "r²SCAN+rVV10 single point on a slab, with a search for lower electronic states, 2 runs (64 to 78 atoms): 166 to 171 s each on 16 vCPUs (AMD EPYC).", "optB88-vdW single point on a slab, with a search for lower electronic states, 2 runs (64 to 78 atoms): 41 to 49 s each on 16 vCPUs (AMD EPYC).", "RPBE single point on a slab, with a search for lower electronic states, 2 runs (64 to 78 atoms): 42 to 45 s each on 16 vCPUs (AMD EPYC).", "rev-vdW-DF2 force constants of an adsorbate by finite differences in the DFT code, 3 runs (78 atoms): 313 to 407 s each on 16 vCPUs (AMD EPYC)."]}